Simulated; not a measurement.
{"formula": "InPuF6", "space_group": "Fm-3m", "property": "band gap", "method": {"name": "HSE06, without phonons or spin–orbit coupling", "program": "dft", "known_error": "We have no test on such magnets, and in our tests on four magnetic dioxides of actinides HSE06 missed the measured gap by 0.3 eV on average."}, "notes": ["HSE06 with spin–orbit coupling isn't set up here for magnets.", "Spin–orbit coupling, which is left out, splits a partly filled f shell, and may change this gap markedly.", "The remaining notes are on the crystal's structure and ground state.", "A partly filled 5f shell has several states in r²SCAN, and a calculation can end in one that is up to 0.1 eV per atom above the lowest, with another gap and another ranking of the magnetic orders.", "r²SCAN puts the filled 5f levels of plutonium too high and the empty ones too low, so the real gap may be much wider than r²SCAN's, as it was by 1.5 to 2 eV in our tests of three dioxides.", "r²SCAN can choose the wrong magnetic order, or give one to a crystal that really has none."], "caution": "The crystal's structure or ground state is in some doubt; see the notes after the results.", "values": {"band_gap_eV": 3.46, "gap_type": "direct", "valence_top_at": "Γ", "conduction_bottom_at": "Γ", "least_direct_gap_eV": 3.46, "band_gap_with_spin_orbit_eV": null}, "structure": {"cell": {"a": 8.732}, "sites": [["In", "4a", 0, 0, 0], ["Pu", "4b", 0.5, 0.5, 0.5], ["F", "24e", 0.2377, 0, 0]], "relaxed_in": "r²SCAN", "starting_structure": "a calculated one from the Alexandria database"}, "ground_state": {"method": "r²SCAN", "program": "dft", "energy_above_hull_meV_per_atom": 97, "band_gap_eV": 1.2, "magnetic_order": "ferromagnetic", "kind_of_order_is_decided_in_this_method": false}, "notes_on_the_results": {"notes": ["Both edges belong to the majority spin.", "The valence bands are as high at W, to within 0.01 eV.", "The remaining notes are on the crystal's structure and ground state.", "The ground state's moments on plutonium are the spins alone, without the orbital moments that spin–orbit coupling brings. The real moments on plutonium, and their order, may be quite different, or they may vanish.", "A distortion to a lower symmetry strains the crystal by up to 0.4% and shifts atoms by up to 0.02 Å, which is averaged out in the structure that is given."]}, "run_times": {"this_property": ["HSE06 single point with band energies, 2 runs (8 atoms, 75 k-points, bands at 7 k-points, spin-polarised): 80 s to 1.7 min each on 16 vCPUs.", "PBEsol+U single point, 6 runs (8 atoms, 16 k-points, spin-polarised): 8 to 14 s each on 4 vCPUs (Intel Xeon), summing to 67 s.", "PBEsol+U search for the lowest filling of the orbitals (8 atoms, 16 k-points, spin-polarised, light settings): 72 s on 4 vCPUs (Intel Xeon).", "Together these used 58 vCPU-minutes."]}}